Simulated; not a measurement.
{"formula": "Pd", "space_group": "Fm-3m", "property": "sound speeds, the Debye temperature, and rough estimates of the thermal conductivity", "method": {"name": "Christoffel's equation for sound, starting from the crystal as relaxed in vdW-DF3-opt2", "program": "VASP 6.6.1", "run_in": "vdW-DF3-opt2", "by_quantity": ["Debye temperature, longitudinal speed of sound, transverse speed of sound: vdW-DF3-opt2, from the elastic constants"], "in_general": "The elastic constants, from strained cells in the ground state's own method, give the speeds and the Debye temperature. Cahill's model gives the conductivity of a glass, and Slack's formula a rough one for the crystal, with no scattering calculated and the anharmonicity guessed from Poisson's ratio. In our test on 51 measured crystals, with r²SCAN's elastic constants, Slack's was typically off by a factor of 2.6, either way. The ground state's own program gives the stresses. Our own scripts fit the elastic constants to them, and apply the published formulas."}, "structure": {"cell": {"a": 3.909}, "sites": [["Pd", "4a", 0, 0, 0]], "relaxed_in": "vdW-DF3-opt2", "starting_structure": "a measured one from the Crystallography Open Database"}, "values": {"longitudinal_sound_speed_of_a_polycrystal_in_km/s": 4.57, "shear_sound_speed_of_a_polycrystal_in_km/s": 2.01, "Debye_mean_of_the_sound_speeds_in_km/s": 2.24, "highest_sound_speed_in_any_direction_in_km/s": 4.85, "lowest_sound_speed_in_any_direction_in_km/s": 1.49, "acoustic_impedance_of_a_polycrystal_in_MRayl": 54.1, "Debye_temperature_from_the_elastic_constants_in_K": 271, "least_lattice_thermal_conductivity_at_300_K_by_Cahill's_model_in_W/(m_K)": 0.73, "lattice_thermal_conductivity_at_300_K_by_Slack's_formula_in_W/(m_K)": null}, "notes_on_the_results": {"notes": ["Sound, from the elastic constants by VASP's vdW-DF3-opt2: in a polycrystal 4.57 km/s lengthwise and 2.01 in shear, from a bulk modulus of 183 GPa, a shear modulus of 47.8 GPa and a density of 11.84 g/cm³. Its acoustic impedance is 54.1 MRayl.", "The three waves' speeds in km/s are 4.29, 2.46 and 2.46 along a. Over all directions they range from 1.49 to 4.85.", "Debye temperature: 271 K, from a mean speed of 2.24 km/s, which is over the single crystal's directions and weights the slowest waves most.", "Cahill's model gives 0.73 W/(m K) at 300 K for the conductivity that its lattice would have as a glass, which is roughly the least that it could have.", "In vdW-DF3-opt2 it is a metal, whose electrons carry and scatter heat, so Slack's estimate is left out."]}, "run_times": {"this_calculation": ["The learned potential PET-OMat, finite-difference Hessian to precondition DFT's relaxation, 3 runs (1 atom): 1 s each on 4 vCPUs (AMD EPYC), summing to 3 s.", "VASP, vdW-DF3-opt2 relaxation in a fixed cell for the elastic constants, 3 runs (1 atom, 29×29×29 k-mesh, spin-polarised, 1 step): 46 s to 4.0 min each on 16 vCPUs, summing to 7.8 min.", "Together these used 2.1 vCPU-hours."]}}